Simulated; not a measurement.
{"formula": "Rb2MoSe4", "space_group": "Pnma", "property": "orbital make-up of the electronic states", "method": {"name": "r²SCAN+rVV10, with Löwdin's projections of the states", "program": "our DFT code", "known_error": "In our tests on 61 crystals, our DFT code and VASP agreed within 0.05 eV on a centre and 1 point on a share nine times in ten, but another choice of orbitals often changes a share by 10 to 60% of itself, and typically moves a centre by 0.1 eV, or by 0.3 for an early metal's d and 0.7 for a metal's p."}, "notes": ["Our DFT code projects the states on free atoms' orbitals, made orthogonal by Löwdin's method, and our own script averages over energy, so counts and shares are approximate.", "A shell's centre is the mean energy of the middle 80% of its filled states, over all its element's atoms, and its marks are the means around their 10% and 90% points. Its count includes its share of the bonds, so a formally empty shell has one too.", "Energies are from the valence-band top, and states are counted down to −17 eV. A shell may have gaps between its marks, so its centre is a mean and needn't be a level. Weight in a distant band can pull a mark far out, and the centre too.", "The shares of the highest filled and the lowest empty state are means over any states that are degenerate with them. Those within 0.3 eV can differ, since a flatter band nearby can outweigh that state.", "The rest of the states lies in shells that aren't named, such as most elements' outer s, or in no orbital, as between the atoms. Most metals' empty p shells aren't projected on, so their neighbours' counts and shares take in part of that weight.", "These states are calculated without spin–orbit coupling, which would split Rb 4p and Se 4p.", "The remaining notes are on the crystal's structure and ground state.", "The gap in r²SCAN+rVV10 is typically 20 to 30% too narrow, by our tests."], "values": {"filled_shells": {"Rb 4p": {"electrons_per_atom": 6.0, "centre_eV": -10.44, "lower_mark_eV": -10.6, "upper_mark_eV": -10.3}, "Mo 4d": {"electrons_per_atom": 5.0, "centre_eV": null, "lower_mark_eV": null, "upper_mark_eV": -2.3}, "Se 4p": {"electrons_per_atom": 4.6, "centre_eV": -1.88, "lower_mark_eV": -3.3, "upper_mark_eV": -0.4}}, "shares_within_0.3_eV_of_the_valence_band_top_percent": {"Se 4p": 97, "Mo 4d": 1, "the rest": 2}, "shares_within_0.3_eV_of_the_conduction_band_bottom_percent": {"Mo 4d": 54, "Se 4p": 37, "the rest": 8}, "shares_of_the_highest_filled_state_percent": {"Se 4p": 99, "the rest": 1}, "shares_of_the_lowest_empty_state_percent": {"Mo 4d": 60, "Se 4p": 29, "the rest": 11}}, "structure": {"cell": {"a": 9.979, "b": 7.208, "c": 12.709}, "sites": [["Rb", "4c", 0.0454, 0.25, 0.1583], ["Rb", "4c", 0.3393, 0.25, 0.889], ["Mo", "4c", 0.249, 0.25, 0.5732], ["Se", "4c", 0.2133, 0.25, 0.3934], ["Se", "4c", 0.477, 0.25, 0.6131], ["Se", "8d", 0.1477, 0.5074, 0.6454]], "relaxed_in": "r²SCAN+rVV10", "starting_structure": "a calculated one from the Materials Project"}, "ground_state": {"method": "r²SCAN+rVV10", "program": "our DFT code", "energy_above_hull_meV_per_atom": 0, "magnetic_order": "none"}, "notes_on_the_results": {"notes": ["Part of Mo 4d lies far down, among the s bands, which pull its lower mark down to −6.5 eV, and can pull its centre too, which comes out at −2.92 eV, so neither is given as a value.", "The highest energy at which Rb 4p holds most of the states is −10.21 eV, and the next band begins 6.65 eV above that."]}, "run_times": {"this_property": ["Our DFT code, r²SCAN+rVV10 single point with density of states (28 atoms, 36 k-points, 240-point k-mesh for the density of states): 4.1 min on 16 vCPUs (AMD EPYC)."]}}